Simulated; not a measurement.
{"formula": "La2Cu7Al3", "space_group": "P2/m", "property": "relaxed structure and formation energy", "method": {"name": "r²SCAN", "program": "dft", "known_error": "On alloys and other crystals with few anions or none in our tests, it missed measured formation enthalpies by 0.05 eV per atom and volumes by 1.5% on average. Its competing phases and elements may have used any of our builds. Put on one zero, their energies agreed within 0.13 meV per atom in nine of ten, but about one magnetic run in fifty ended in another state."}, "notes": ["A learned potential took the relaxation's first steps, and DFT finished it. No distortion of lower symmetry was looked for, except any that an order of spins or orbitals brings, so the crystal may be unstable against one.", "The hull is built from a list of measured and predicted phases of these elements, in the same method. Most of those were relaxed by a learned potential and then loosely by DFT, which in a few left the potential's cell as it was.", "In our tests the cohesive energies of 22 transition metals missed by 0.4 eV per atom on average, and a compound carries its elements' errors in proportion.", "The states at the Fermi level are averaged over about 0.1 eV.", "A label such as Cu1 counts that element's sites, in the structure's order.", "The formation energy is relative to double hcp La, fcc Cu and fcc Al.", "Our list of phases has no other structure of this formula, so none was compared.", "The relaxed crystal is itself among the listed phases, one from the Materials Project."], "structure": {"cell": {"a": 5.251, "b": 4.182, "c": 9.024, "beta": 90.77}, "sites": [["La", "2m", 0.2533, 0, 0.2477], ["Cu", "1b", 0, 0.5, 0], ["Cu", "1e", 0.5, 0.5, 0], ["Cu", "1f", 0, 0.5, 0.5], ["Cu", "2m", 0.2435, 0, 0.5839], ["Cu", "2m", 0.2502, 0, 0.9179], ["Al", "1h", 0.5, 0.5, 0.5], ["Al", "2n", 0.239, 0.5, 0.7563]], "relaxed_in": "r²SCAN", "before_relaxation": {"source": "a calculated one from the Materials Project", "space_group": "P2/m", "cell": {"a": 5.259, "b": 4.171, "c": 9.007, "beta": 90.57}, "sites": [["La", "2m", 0.2532, 0, 0.248], ["Cu", "1b", 0, 0.5, 0], ["Cu", "1e", 0.5, 0.5, 0], ["Cu", "1f", 0, 0.5, 0.5], ["Cu", "2m", 0.2445, 0, 0.5828], ["Cu", "2m", 0.2516, 0, 0.9181], ["Al", "1h", 0.5, 0.5, 0.5], ["Al", "2n", 0.238, 0.5, 0.7559]]}}, "values": {"formation_energy_eV_per_atom": -0.339, "energy_above_hull_meV_per_atom": 0, "cohesive_energy_eV_per_atom": 4.16, "band_gap_eV": 0.0, "states_at_fermi_level_per_eV_per_atom": 0.45, "unenhanced_sommerfeld_coefficient_mJ_per_K2_per_mol_of_atoms": 1.06, "density_g_per_cm3": 6.73, "volume_Å3_per_atom": 16.51, "magnetic_order": "none", "dimensions_of_bonding": 3, "is_polar": false, "nearest_neighbours_Å": {"Cu–Al": 2.55, "Cu–Cu": 2.56, "La–Cu": 2.98}, "neighbours": {"La": "12 Cu at 2.98 to 3.38 Å and 6 Al (2 at 3.32, 2 at 3.34 and 2 at 3.39 Å)", "Cu1 and Cu2": "2 Al at 2.55 to 2.58 Å, 6 Cu at 2.57 to 2.63 Å and 4 La at 3.33 to 3.34 Å [icosahedron]", "Cu3": "4 Cu at 2.56 Å, 4 Al (2 at 2.62 and 2 at 2.63 Å) and 4 La at 3.38 Å [icosahedron]", "Cu4": "5 Cu (2 at 2.56 and 3 at 2.95 to 3.11 Å), 4 Al at 2.61 Å and 3 La (2 at 3.03 and 1 at 3.04 Å)", "Cu5": "2 Al at 2.55 Å, 7 Cu (4 at 2.57 to 2.58 and 3 at 3.00 to 3.03 Å) and 3 La (1 at 2.98 and 2 at 3.02 Å)", "Al1": "6 Cu (4 at 2.61 and 2 at 2.63 Å), 2 Al at 2.70 Å and 4 La at 3.34 Å [icosahedron]", "Al2": "7 Cu at 2.55 to 2.62 Å, 1 Al at 2.70 Å and 4 La (2 at 3.32 and 2 at 3.39 Å) [icosahedron]"}, "lowest_mixture_of_other_formulas": [{"formula": "LaCu4Al", "space_group": "Cmmm", "share_of_atoms": 0.5, "formation_energy_eV_per_atom": -0.276, "structure_is_from": "the Materials Project"}, {"formula": "LaCu3Al2", "space_group": "Cmmm", "share_of_atoms": 0.5, "formation_energy_eV_per_atom": -0.401, "structure_is_from": "the Materials Project"}], "energy_above_that_mixture_meV_per_atom": 0}, "notes_on_the_results": {"notes": ["No lower state came from starting with parallel spins."]}, "run_times": {"relaxation_and_ground_state": ["The learned potential PET-MAD, first guess at the structure, which DFT may not use (12 atoms): 11 s on 4 vCPUs (Intel Xeon).", "r²SCAN single point, 2 runs (12 atoms): 15 s (168 k-points, light settings) and 18 s (48 k-points, spin-polarised) on 4 vCPUs (AMD EPYC).", "r²SCAN single point, 3 runs (12 atoms): from 10 s (168 k-points, spin-polarised, light settings) to 16 s (448 k-points) on 16 vCPUs (AMD EPYC), summing to 36 s.", "r²SCAN relaxation, 2 runs (12 atoms): 15 s (180 k-points, 5 steps) and 21 s (448 k-points, 4 steps) on 16 vCPUs (AMD EPYC).", "r²SCAN single point with band energies (12 atoms, 252 k-points, bands at 312 k-points): 18 s on 16 vCPUs (AMD EPYC).", "Together these used 27 vCPU-minutes."]}}